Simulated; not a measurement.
{"formula": "C5H7AgO2", "space_group": "P2_1/c", "property": "orbital make-up of the electronic states", "method": {"name": "r²SCAN+rVV10, with Löwdin's projections of the states", "program": "our DFT code", "known_error": "In our tests on 61 crystals, our DFT code and VASP agreed within 0.05 eV on a centre and 1 point on a share nine times in ten, but another choice of orbitals often changes a share by 10 to 60% of itself, and typically moves a centre by 0.1 eV, or by 0.3 for an early metal's d and 0.7 for a metal's p."}, "notes": ["Our DFT code projects the states on free atoms' orbitals, made orthogonal by Löwdin's method, and our own script averages over energy, so counts and shares are approximate.", "A shell's centre is the mean energy of the middle 80% of its filled states, over all its element's atoms, and its marks are the means around their 10% and 90% points. Its count includes its share of the bonds, so a formally empty shell has one too.", "What a shell has below the lowest energy that is counted, as in the 2s bands of N, O and F, is left out, so its count can be short.", "Energies are from the valence-band top, and states are counted down to −12 eV. A shell may have gaps between its marks, so its centre is a mean and needn't be a level. Weight in a distant band can pull a mark far out, and the centre too.", "The shares of the highest filled and the lowest empty state are means over any states that are degenerate with them. Those within 0.3 eV can differ, since a flatter band nearby can outweigh that state.", "The rest of the states lies in shells that aren't named, such as most elements' outer s, or in no orbital, as between the atoms. Most metals' empty p shells aren't projected on, so their neighbours' counts and shares take in part of that weight.", "The remaining notes are on the crystal's structure and ground state.", "r²SCAN+rVV10 puts Cu's and Ag's filled d levels too high, so such a compound's gap is typically 0.6 to 1.1 eV too narrow, and can close."], "structure": {"cell": {"a": 10.051, "b": 8.807, "c": 5.892, "beta": 91.57}, "sites": [["Ag", "4e", 0.0691, 0.1231, 0.4109], ["H", "4e", 0.1577, 0.659, 0.7484], ["H", "4e", 0.2819, 0.6414, 0.1062], ["H", "4e", 0.3265, 0.2475, 0.0626], ["H", "4e", 0.388, 0.4968, 1.0056], ["H", "4e", 0.4076, 0.6874, 0.9179], ["H", "4e", 0.417, 0.1121, 0.911], ["H", "4e", 0.4362, 0.1218, 0.2099], ["C", "4e", 0.1539, 0.0141, 0.894], ["C", "4e", 0.2394, 0.5784, 0.7621], ["C", "4e", 0.253, 0.0201, 0.0886], ["C", "4e", 0.3341, 0.6001, 0.9589], ["C", "4e", 0.3645, 0.1313, 0.0685], ["O", "4e", 0.0867, 0.6049, 0.3638], ["O", "4e", 0.149, 0.1307, 0.7656]], "relaxed_in": "r²SCAN+rVV10", "starting_structure": "a measured one from the Crystallography Open Database"}, "values": {"filled_shells": {"Ag 4d": {"electrons_per_atom": 9.8, "centre_eV": -2.17, "lower_mark_eV": -3.5, "upper_mark_eV": -0.7}, "H 1s": {"electrons_per_atom": 0.6, "centre_eV": -5.41, "lower_mark_eV": -8.5, "upper_mark_eV": -3.2}, "C 2p": {"electrons_per_atom": 2.7, "centre_eV": -5.37, "lower_mark_eV": -8.4, "upper_mark_eV": -2.2}, "O 2p": {"electrons_per_atom": 4.7, "centre_eV": -4.09, "lower_mark_eV": -7.8, "upper_mark_eV": -1.0}}, "shares_within_0.3_eV_of_the_valence_band_top_percent": {"Ag 4d": 50, "O 2p": 32, "C 2p": 14, "H 1s": 2, "the rest": 3}, "shares_within_0.3_eV_of_the_conduction_band_bottom_percent": {"C 2p": 60, "O 2p": 16, "H 1s": 7, "Ag 4d": 3, "the rest": 14}, "shares_of_the_highest_filled_state_percent": {"Ag 4d": 48, "O 2p": 34, "C 2p": 14, "H 1s": 2, "the rest": 2}, "shares_of_the_lowest_empty_state_percent": {"C 2p": 56, "O 2p": 18, "H 1s": 6, "Ag 4d": 5, "the rest": 16}}, "ground_state": {"method": "r²SCAN+rVV10", "program": "our DFT code", "energy_above_hull_meV_per_atom": 188, "magnetic_order": "none"}, "notes_on_the_results": {"notes": ["The remaining notes are on the crystal's structure and ground state.", "Its volume ends 5% smaller than in the measured structure from which it began. The calculation leaves out thermal and zero-point expansion."]}, "run_times": {"this_property": ["Our DFT code, r²SCAN+rVV10 single point with density of states (60 atoms, 45 k-points, 420-point k-mesh for the density of states): 79 s on 16 vCPUs (AMD EPYC)."]}}